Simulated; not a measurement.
{"formula": "Ti4ON3", "space_group": "Pm-3m", "property": "electric field gradients and quadrupole couplings", "method": {"name": "r²SCAN", "program": "dft", "known_error": "In our tests on 74 crystals, 83 quadrupole couplings of various elements lay typically 10% from the measured ones, and within 25% four times in five, though small ones can be far off."}, "notes": ["The gradients are for atoms at rest. Vzz is the tensor's principal value of largest size. A coupling is the size of eQVzz/h, for the isotope's tabulated quadrupole moment Q (Stone, IAEA, INDC(NDS)-0833, 2021). A site's number counts its element's sites in the structure's order."], "structure": {"cell": {"a": 4.238}, "sites": [["Ti", "1a", 0, 0, 0], ["Ti", "3c", 0, 0.5, 0.5], ["O", "1b", 0.5, 0.5, 0.5], ["N", "3d", 0.5, 0, 0]], "relaxed_in": "r²SCAN", "starting_structure": "an ordered model of a disordered alloy, made by putting other elements into a structure from the Materials Project or the Crystallography Open Database and relaxing it with the learned potential PET-OMat"}, "values": {"sites": {"Ti1": {"Vzz_1e21_V_per_m2": 0.0}, "Ti2": {"Vzz_1e21_V_per_m2": 4.93, "asymmetry": 0.0, "isotope": "49Ti", "quadrupole_coupling_size_MHz": 29.4, "highest_NQR_line_MHz": 6.31}, "O": {"Vzz_1e21_V_per_m2": 0.0}, "N": {"Vzz_1e21_V_per_m2": -0.04}}}, "ground_state": {"method": "r²SCAN", "program": "dft", "energy_above_hull_meV_per_atom": 59, "magnetic_order": "none"}, "notes_on_the_results": {"notes": ["Among the atoms of N, Vzz lies along 3 different directions.", "By Löwdin's projections, N's p orbital along the axis of Vzz holds 1.44 electrons, and the two across it 1.44 each on average. These counts move charge from anions to cations, so they compare only between sites with like neighbours, and to about 0.03 electron. In our tests an imbalance of under 0.2 electron followed the gradient poorly.", "At Ti2, a coarser mesh of k-points may change the gradient by up to a quarter, or by 0.04 × 10²¹ V/m² where it is small.", "At N the asymmetry comes out as 0.00, with Vzz along ⟨100⟩ (towards a neighbouring Ti), and 14N's coupling and highest NQR line as 0.019 and 0.014 MHz. Only Vzz is given as a value, and it shows only that the gradient is near zero, since in a metal so small a one may be mostly the k-mesh's noise."]}, "run_times": {"this_property": ["r²SCAN single point with electric field gradients, 2 runs (8 atoms): 9 s (2,916 k-points) and 13 s (5,324 k-points) on 4 vCPUs (AMD EPYC).", "r²SCAN single point (8 atoms, 1,372 k-points): 6 s on 4 vCPUs (AMD EPYC).", "Together these used 1.9 vCPU-minutes."]}}